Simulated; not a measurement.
{"formula": "BiRuO4", "space_group": "P2_1/c", "property": "band gap", "method": {"name": "HSE06, without phonons or spin–orbit coupling", "program": "dft", "known_error": "In our one test on a magnet of a 4d or 5d metal HSE06's gap was about 2 eV wider than the measured one, and in 44 magnetic insulators of 3d metals it missed by 0.7 eV on average."}, "notes": ["Whether the gap is direct is judged in the zone of the magnetic cell, which is twice as large as the crystal's primitive cell and folds its bands.", "Spin–orbit coupling, which is left out, may narrow or close this gap.", "In our tests on 266 insulators with bismuth, it took 0.45 eV off the gap in the median, and up to 1.7.", "HSE06 with spin–orbit coupling isn't set up here for magnets.", "The remaining notes are on the crystal's structure and ground state.", "The ground state's band edges weren't searched for again with spin–orbit coupling, so its gap with that may be too wide. The ground state's two gaps alone don't show whether spin–orbit coupling has inverted the bands.", "The magnetic orders were compared without spin–orbit coupling, which is strong on Ru, and can change which is lowest.", "r²SCAN can choose the wrong magnetic order, or give one to a crystal that really has none."], "caution": "Some of these results are doubtful; see the notes after them.", "values": {"band_gap_eV": 1.37, "gap_type": "indirect", "least_direct_gap_eV": 1.45, "band_gap_with_spin_orbit_eV": null}, "structure": {"cell": {"a": 7.479, "b": 5.468, "c": 7.553, "beta": 101.46}, "sites": [["Bi", "4e", 0.164, 0.218, 0.3905], ["Ru", "4e", 0.3352, 0.7345, 0.2031], ["O", "4e", 0.1096, 0.5298, 0.1791], ["O", "4e", 0.1789, 0.0026, 0.134], ["O", "4e", 0.3295, 0.6565, 0.9502], ["O", "4e", 0.4431, 0.0879, 0.7874]], "relaxed_in": "r²SCAN", "starting_structure": "a calculated one from the Alexandria database"}, "ground_state": {"method": "r²SCAN", "program": "dft", "energy_above_hull_meV_per_atom": 0, "band_gap_eV": 0.5, "band_gap_with_spin_orbit_eV": 0.42, "magnetic_order": "antiferromagnetic"}, "notes_on_the_results": {"notes": ["HSE06 can hold up moments and open a false gap in a compound of a 4d or 5d metal that is really a metal, as many ruthenates and molybdates are."]}, "run_times": {"this_property": ["HSE06 single point with band energies (48 atoms, 12 k-points, bands at 5 k-points, spin-polarised): 91 s on 32 vCPUs (AMD EPYC)."]}}